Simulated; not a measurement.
{"formula": "Rb2Y2BiO6", "space_group": "C2/m", "property": "effective masses", "method": {"name": "r²SCAN without spin–orbit coupling or phonons, as the bare bands' conductivity masses, averaged over each edge's carriers at 300 K", "program": "The DFT code and BoltzTraP2 26.3.1", "known_error": "We have no test on magnets or on bands as narrow as its holes', whose masses depend strongly on the functional, and whose real carriers often hop as small polarons."}, "notes": ["A carrier's mass is the harmonic mean over directions.", "The distance to the next band is the least at one k-point, among the states within 0.1 eV of the edge.", "A density-of-states mass is that of one band with both spins which would hold as many carriers.", "The moments are held in their order, which a real crystal may have lost at 300 K. Another order, even of nearly the same energy, can halve or double a heavy mass.", "Coordinates of k are in the reciprocal axes of the conventional cell.", "The remaining notes are on the crystal's structure and ground state.", "r²SCAN can choose the wrong magnetic order, or give one to a crystal that really has none."], "caution": "Some of these results are doubtful; see the notes after them.", "values": {"electron_mass_mₑ": 1.8, "electron_masses_by_direction_mₑ": {"along b": 1.3, "at 6° from a": 1.4, "at 6° from the normal to the ab plane": 5.7}, "electron_density_of_states_mass_mₑ": 1.3, "effective_density_of_conduction_states_at_300_K_per_cm3": 3.8e+19, "conduction_bottom_at": "Γ", "distance_to_the_next_conduction_band_of_its_spin_eV": 3.63, "distance_to_the_conduction_bottom_of_the_other_spin_eV": 3.53, "hole_mass_mₑ": 5.7, "hole_masses_by_direction_mₑ": {"along b": 3.5, "at 4° from a": 4.8, "at 4° from the normal to the ab plane": 28}, "hole_density_of_states_mass_mₑ": 10, "effective_density_of_valence_states_at_300_K_per_cm3": 8.1e+20, "valence_top_at": "near k = (0.22, 0.37, 0.4)", "distance_to_the_next_valence_band_of_its_spin_eV": 1.36, "distance_to_the_valence_top_of_the_other_spin_eV": 1.32}, "structure": {"cell": {"a": 5.995, "b": 10.37, "c": 6.915, "beta": 106.33}, "sites": [["Rb", "4g", 0, 0.166, 0], ["Y", "4h", 0, 0.3345, 0.5], ["Bi", "2c", 0, 0, 0.5], ["O", "4i", 0.2709, 0, 0.3303], ["O", "8j", 0.2188, 0.1687, 0.6693]], "relaxed_in": "r²SCAN", "starting_structure": "a calculated one from the Alexandria database"}, "ground_state": {"method": "r²SCAN", "program": "dft", "energy_above_hull_meV_per_atom": 97, "magnetic_order": "ferromagnetic", "kind_of_order_is_decided_in_this_method": false}, "notes_on_the_results": {"notes": ["The gap of these bands, 0.29 eV, is well under HSE06's, 0.94, so their edges may be other states than the real ones, or have other shapes.", "The remaining notes are on the crystal's structure and ground state.", "The magnetic order is undecided, since a rougher run with opposed spins, which are slight within the atomic spheres, ended near or below parallel spins and wasn't followed up.", "In r²SCAN, a gap as narrow as this crystal's is often half the real one, or less.", "By the formula's charges, its Bi has a partly filled s shell, so in the real crystal those ions may split into two valences, and have no moments. In our tests the lowest forms of BaBiO₃, SrBiO₃ and BiO₂ had two Bi sites and no moments."]}, "run_times": {"this_property": ["r²SCAN single point with band energies, 6 runs (11 atoms, 192 k-points, spin-polarised): from 17 s (bands at 1 k-point) to 55 s (bands at 320 k-points) on 16 vCPUs (Intel Xeon), summing to 3.0 min.", "BoltzTraP2, band interpolation and Boltzmann transport (11 atoms, 2 bands, 610 irreducible k-points): 7 s on 4 vCPUs (AMD EPYC).", "Together these used 49 vCPU-minutes."]}}